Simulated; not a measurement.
{"formula": "NdIr3", "space_group": "R-3m", "property": "optical response and colour of a metal", "method": {"name": "r²SCAN", "program": "our DFT code", "known_error": "In our tests on 21 metals, its reflectance near 633 nm missed the measured one by 4 percentage points in the median, but by 19 to 28 in copper, TiN and AuAl₂, and in an earlier test by 38 in VN."}, "notes": ["The spectrum is that of independent particles, without local fields or spin–orbit coupling. The free electrons' damping isn't calculated, but taken as 0.1 eV. The transitions between bands are smeared by 0.1 eV, and their lifetimes, which would smooth peaks and dips, are left out.", "A reflectance is a flat surface's at normal incidence, and the colour is that of its mirror reflection in daylight. They and ε are means over polarisations. The film is free-standing and has that mean ε, and the sunlight is AM1.5G. The sphere is far smaller than the wavelength, and a value for a range is a mean over photon energy.", "The 4f electrons of Nd are held in the core, so every transition from or to them is missing.", "The lowest plasmon is taken as the first energy at which ε₁ rises through zero with an ε₂ under 2, or under 5 if that zero is sharp. The strongest peak of energy loss can lie far higher. Over 8 eV ε₁ often grazes zero, so the plasmon can be many eV wide, and another zero could have counted. Its energy hasn't been tested against measurement.", "The remaining notes are on the crystal's structure and ground state.", "Nd is calculated as trivalent, with its 4f electrons held in the core, so their moment and levels are left out. Its PAW file is pslibrary's, regenerated with an added f projector that was set by agreement with VASP.", "The ground state's values with spin–orbit coupling are our DFT code's without it, plus the changes that VASP finds in r²SCAN, since our DFT code can't add it with our PAW files that hold 4f electrons in the core."], "caution": "The crystal's structure or ground state is in some doubt; see the notes after the results.", "values": {"unscreened_plasma_energy_of_free_electrons_eV": 3.03, "least_unscreened_plasma_energy_over_polarisations_eV": 2.92, "polarisation_of_plasmon_and_onset": "along c", "lowest_plasmon_eV": 14.31, "interband_onset_eV": null, "reflectance_percent": {"450 nm": 60, "550 nm": 61, "633 nm": 66, "650 nm": 66}, "permittivity_at_633_nm": {"ε1": -8.3, "ε2": 31}, "interband_ε2": {"0.5 eV": 103, "0.75 eV": 64, "1 eV": 52, "1.25 eV": 48, "1.5 eV": 45, "2 eV": 29, "3 eV": 19, "5 eV": 8.3}, "plasmonic_quality_−ε1/ε2_at_633_nm": 0.27, "colour_CIELAB": {"L*": 83, "a*": 2, "b*": 2, "C*": 2}, "sunlight_absorbed_by_an_opaque_piece_percent": 35, "daylight_through_a_10_nm_film_percent": 16, "width_of_hyperbolic_range_eV": 0.0, "absorption_of_a_small_sphere_in_water_um2_per_um3": {"400 to 700 nm": 11, "700 to 1350 nm": 3.1}, "mean_interband_ε2_from_800_to_2500_nm": 58}, "structure": {"cell": {"a": 5.349, "c": 26.4}, "sites": [["Nd", "3a", 0, 0, 0], ["Nd", "6c", 0, 0, 0.1395], ["Ir", "3b", 0, 0, 0.5], ["Ir", "6c", 0, 0, 0.3318], ["Ir", "18h", 0.1646, 0.8354, 0.4139]], "relaxed_in": "r²SCAN", "starting_structure": "a calculated one from the Materials Project"}, "ground_state": {"method": "r²SCAN", "program": "our DFT code", "energy_above_hull_meV_per_atom": 0, "magnetic_order_without_4f_moments": "none"}, "notes_on_the_results": {"notes": ["The free electrons' plasma energy is 3.03 eV (2.9 across c and 3.2 along c). The plasmon is given for light polarised along c, where the crystal conducts best. That polarisation's ε₁ first rises through zero at 0.83 eV, but with an ε₂ of 52 that is too damped to count as a plasmon. The lowest zero that is sharp, or has little loss, is the plasmon at 14.31 eV.", "For light polarised along c, the ε₂ of the transitions between bands is already over 1 at 0.3 eV, the lowest energy that is looked at, so no onset is given. A clear window, in which it stays under 1 just above the plasmon, is looked for only where the plasmon lies under 5 eV.", "At 633 nm, depending on the polarisation, it reflects 64% across c and 69% along c, a contrast of 6 points by the unrounded values.", "The absorption of a small sphere of it in water has no strong, clear peak between 0.5 and 5 eV, but rises to 65 μm² per μm³ by 5 eV. The sphere's plasmon needs ε₁ near −3.5 and a small ε₂.", "From 0.90 eV to 1.18 eV, ε₁ is negative for one polarisation and positive for another, and that is the widest of several such stretches. But to count as hyperbolic it has to be larger in size than ε₂ in both, and no such range is 0.05 eV wide. Within that stretch it comes nearest at 1.04 eV, where ε is −1.6 + 54i across c and 13 + 48i along c.", "The remaining notes are on the crystal's structure and ground state.", "Learned potentials relaxed some other structures of this formula and put them higher, and DFT didn't calculate them, so one may still be lower."]}, "run_times": {"this_property": ["Our DFT code, r²SCAN single point with independent-particle optics (12 atoms, 256 k-points, 124 empty bands): 52 min on 4 vCPUs (AMD EPYC)."]}}